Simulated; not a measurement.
{"formula": "TaNbRh2Sn2", "space_group": "Pm", "property": "elastic stiffness", "method": {"name": "r²SCAN, from the stresses under strains of about 1% with the atoms relaxed, at 0 K", "program": "dft", "known_error": "In our tests of r²SCAN on semiconductors and insulators without moments, the bulk modulus was typically 6% from the measured one (167 crystals), and the shear modulus 4%, mostly too high (57)."}, "notes": ["The constants are the independent ones, in Voigt's notation, with x along a and y in the plane of a and b.", "The first three moduli are a polycrystal's, as Hill's means of Reuss's and Voigt's bounds, and they give the sound speeds and the Debye temperature. The hydrostatic bulk modulus is a single crystal's, in the limit of zero pressure. The minimum conductivity is Cahill's estimate of what vibrations alone would carry in the same solid fully disordered, at high temperature, and isn't the crystal's.", "An elastically stable crystal can still have unstable vibrations.", "The values leave out spin–orbit coupling.", "The remaining notes are on the crystal's structure and ground state.", "In an intermetallic compound, boride, carbide or silicide of a transition metal, the gap in r²SCAN can be too wide as well as too narrow."], "values": {"bulk_modulus_GPa": 175, "shear_modulus_GPa": 73.4, "young_modulus_GPa": 193, "poisson_ratio": 0.32, "elastically_stable": true, "elastic_constants_GPa": {"C11": 275, "C12": 120, "C13": 130, "C22": 275, "C23": 130, "C33": 265, "C44": 77.5, "C55": 77.4, "C66": 67.7, "C15": 0.0, "C25": 0.0, "C35": 0.0, "C46": 0.0}, "density_g_per_cm3": 10.2, "hydrostatic_bulk_modulus_GPa": 175, "bulk_modulus_bounds_GPa": [175, 175], "shear_modulus_bounds_GPa": [73.2, 73.5], "universal_anisotropy_index": 0.02, "bulk_over_shear_modulus": 2.39, "young_moduli_along_x_y_z_GPa": [196, 196, 180], "linear_compressibilities_along_x_y_z_per_TPa": [1.9, 1.9, 1.9], "longitudinal_sound_speed_km_per_s": 5.18, "transverse_sound_speed_km_per_s": 2.68, "mean_sound_speed_km_per_s": 3.0, "debye_temperature_K": 332, "minimum_lattice_thermal_conductivity_W_per_m_K": 0.81}, "structure": {"cell": {"a": 8.712, "b": 4.356, "c": 13.07, "beta": 109.47}, "sites": [["Ta", "1a", 0, 0, 0], ["Ta", "1a", 0.2499, 0, 0.4999], ["Ta", "1a", 0.5001, 0, 0.0001], ["Ta", "1b", 0.125, 0.5, 0.7499], ["Nb", "1a", 0.7501, 0, 0.5002], ["Nb", "1b", 0.375, 0.5, 0.2501], ["Nb", "1b", 0.6252, 0.5, 0.7502], ["Nb", "1b", 0.8751, 0.5, 0.25], ["Rh", "1a", 0.1876, 0, 0.875], ["Rh", "1a", 0.4368, 0, 0.3755], ["Rh", "1a", 0.6879, 0, 0.8758], ["Rh", "1a", 0.9386, 0, 0.3754], ["Rh", "1b", 0.0622, 0.5, 0.1242], ["Rh", "1b", 0.3115, 0.5, 0.6248], ["Rh", "1b", 0.562, 0.5, 0.1242], ["Rh", "1b", 0.8138, 0.5, 0.6256], ["Sn", "1a", 0.1249, 0, 0.2497], ["Sn", "1a", 0.3751, 0, 0.75], ["Sn", "1a", 0.625, 0, 0.25], ["Sn", "1a", 0.8752, 0, 0.7504], ["Sn", "1b", 0.2499, 0.5, 0.9997], ["Sn", "1b", 0.5002, 0.5, 0.5004], ["Sn", "1b", 0.75, 0.5, 1.0001], ["Sn", "1b", 1.0001, 0.5, 0.5001]], "relaxed_in": "r²SCAN", "starting_structure": "a calculated one from the Open Quantum Materials Database"}, "ground_state": {"method": "r²SCAN", "program": "dft", "energy_above_hull_meV_per_atom": 0, "magnetic_order": "none"}, "run_times": {"this_property": ["r²SCAN relaxation in a fixed cell for the elastic constants, 8 runs (24 atoms, 48 k-points): from 43 s (3 steps) to 91 s (5 steps) on 16 vCPUs, summing to 8.0 min."]}}